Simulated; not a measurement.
{"formula": "Mn2GeO4", "space_group": "Imma", "property": "Bader charges", "method": {"name": "r²SCAN+U (U = 1.7 eV on Mn), with Bader's analysis of the density", "program": "our DFT code", "known_error": "In our tests on over 100 crystals, our DFT code's and VASP's mean charges of an element differed by 0.01 e in the median, and by about 0.3 e at most, in perchlorates, where our DFT code's match a calculation with all the electrons."}, "notes": ["Sites are numbered by element in the order of the structure's list, and are given only where an element's atoms differ by 0.05 e or more.", "A Bader charge is not an oxidation state: in a salt it's usually smaller, and in an alloy it also counts how the atoms share the space.", "Our own script averages the atoms' charges, and gives any maximum of the density on a bond between two like atoms of a non-metal or metalloid to those atoms.", "The remaining notes are on the crystal's structure and ground state.", "The measured crystal that matches it was made under high pressure, and may be only metastable at normal pressure.", "In our tests on oxides of divalent Mn or Ni, the gap in r²SCAN with a U was mostly too narrow, by up to 1.8 eV.", "r²SCAN+U can choose the wrong magnetic order, or give one to a crystal that really has none."], "caution": "The crystal's structure or ground state is in some doubt; see the notes after the results.", "structure": {"cell": {"a": 6.037, "b": 12.107, "c": 8.774}, "sites": [["Mn", "4a", 0, 0, 0], ["Mn", "4e", 0, 0.25, 0.0316], ["Mn", "8g", 0.25, 0.6285, 0.25], ["Ge", "8h", 0, 0.1192, 0.3836], ["O", "4e", 0, 0.25, 0.2801], ["O", "4e", 0, 0.25, 0.786], ["O", "8h", 0, 0.0084, 0.2537], ["O", "16j", 0.2415, 0.1233, 0.4959]], "relaxed_in": "r²SCAN+U (U = 1.7 eV on Mn)", "starting_structure": "a measured one from the Crystallography Open Database"}, "values": {"mean_charges_e": {"Mn": 1.54, "Ge": 2.43, "O": -1.38}, "charges_of_unlike_sites_e": {"O1": -1.33, "O2": -1.44, "O3": -1.37, "O4": -1.38}, "mean_basin_volumes_Å3": {"Mn": 9.6, "Ge": 8.0, "O": 13.2}}, "ground_state": {"method": "r²SCAN+U", "program": "our DFT code", "energy_above_hull_meV_per_atom": 0, "magnetic_order": "ferrimagnetic"}, "notes_on_the_results": {"notes": ["The remaining notes are on the crystal's structure and ground state.", "Its opposed Mn moments are equal, as in an antiferromagnet, and it counts as ferrimagnetic only because no symmetry relates their sites.", "In rougher runs, whose k-points may differ, another magnetic order has nearly the lowest one's energy, and a gap in r²SCAN+U that is about 0.5 eV wider.", "In its magnetic order, a distortion shifts atoms by up to 0.02 Å, which is averaged out in the structure that is given."]}, "run_times": {"this_property": ["Our DFT code, r²SCAN+U single point with Bader charges (28 atoms, 180 k-points, spin-polarised): 94 s on 16 vCPUs (AMD EPYC)."]}}